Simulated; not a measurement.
{"formula": "Cu2NiMn3(PO4)6", "space_group": "P1", "property": "magnetic ground state among collinear orders", "method": {"name": "r²SCAN+U (U = 2.4 eV on Ni and 1.7 eV on Mn)", "program": "dft", "known_error": "On oxides and halides with a U in our tests, it told rightly whether a magnet has a net moment or is an antiferromagnet in 158 of 184, missed measured ordered moments by 0.3 μB on average, and gave an order to 10 of 11 that really have none. Its competing phases and elements may have used any of our builds. Put on one zero, their energies agreed within 0.13 meV per atom in nine of ten, but about one magnetic run in fifty ended in another state."}, "notes": ["The moments are spins alone, and a site's is that within a sphere whose radius is about 0.4 of its atom's shortest bond.", "A label such as Cu1 counts that element's sites, in the structure's order.", "r²SCAN binds monovalent Cu in oxides too weakly against divalent Cu and the metal, by about 0.1 eV for each Cu atom in our test against measurement. So it makes Cu₂O unstable against CuO and Cu, though the real one is stable."], "caution": "Some of these results are doubtful; see the notes after them.", "structure": {"cell": {"a": 8.164, "b": 8.363, "c": 8.381, "alpha": 60.26, "beta": 60.96, "gamma": 60.84}, "sites": [["Cu", "1a", 0, 0, 0], ["Cu", "1a", 0.4989, 0.512, 0.4912], ["Ni", "1a", 0.5878, 0.1426, 0.1333], ["Mn", "1a", 0.0765, 0.6426, 0.6393], ["Mn", "1a", 0.4269, 0.8551, 0.8566], ["Mn", "1a", 0.9295, 0.3551, 0.3541], ["P", "1a", 0.2454, 0.2453, 0.9603], ["P", "1a", 0.2573, 0.9577, 0.5382], ["P", "1a", 0.2697, 0.5335, 0.2461], ["P", "1a", 0.7469, 0.4706, 0.7382], ["P", "1a", 0.7587, 0.036, 0.4589], ["P", "1a", 0.7665, 0.7478, 0.0291], ["O", "1a", 0.0598, 0.3003, 0.1267], ["O", "1a", 0.0658, 0.1229, 0.5062], ["O", "1a", 0.0821, 0.489, 0.3097], ["O", "1a", 0.2249, 0.0661, 0.962], ["O", "1a", 0.2365, 0.953, 0.7361], ["O", "1a", 0.2425, 0.3995, 0.7557], ["O", "1a", 0.2428, 0.7291, 0.0736], ["O", "1a", 0.2654, 0.7462, 0.5873], ["O", "1a", 0.273, 0.5815, 0.4056], ["O", "1a", 0.4369, 0.2023, 0.9755], ["O", "1a", 0.4423, 0.9786, 0.3761], ["O", "1a", 0.4602, 0.3784, 0.2028], ["O", "1a", 0.5528, 0.6272, 0.8], ["O", "1a", 0.5691, 0.0031, 0.6241], ["O", "1a", 0.5703, 0.806, 0.0024], ["O", "1a", 0.7223, 0.4432, 0.5785], ["O", "1a", 0.7347, 0.2456, 0.4313], ["O", "1a", 0.7485, 0.588, 0.2339], ["O", "1a", 0.7874, 0.2799, 0.9001], ["O", "1a", 0.7895, 0.0307, 0.2682], ["O", "1a", 0.799, 0.9166, 0.0218], ["O", "1a", 0.9209, 0.5461, 0.6368], ["O", "1a", 0.9427, 0.6581, 0.8817], ["O", "1a", 0.9438, 0.8918, 0.5156]], "relaxed_in": "r²SCAN+U (U = 2.4 eV on Ni and 1.7 eV on Mn)", "starting_structure": "a calculated one from the Materials Project"}, "values": {"magnetic_order": "antiferromagnetic", "kind_of_order_is_decided_in_this_method": false, "net_moment_μB_per_formula_unit": 0.0, "site_moments_μB": {"Cu1": [0.74, -0.74], "Cu2": [0.72, -0.72], "Ni": [1.72, -1.72], "Mn3": [2.52, -2.52], "Mn1": [2.48, -2.48], "Mn2": [2.57, -2.57], "O12": [0.04, -0.04], "O17": [0.04, -0.04], "O16": [0.07, -0.07], "O18": [0.03, -0.03], "O1": [0.03, -0.03], "O14": [0.03, -0.03], "O21": [0.07, -0.07], "O20": [0.04, -0.04], "O9": [0.07, -0.07], "O8": [0.04, -0.04]}, "list_of_orders_from_another_structure_or_filling": [{"order": "spins opposed in all of the Cu–Ni pairs at 2.80 Å, all of the Cu–Mn pairs at 2.85 Å, all at 2.89 Å, all at 2.91 Å and none of the Mn–Ni pairs at 4.45 Å", "energy_meV_per_magnetic_atom": -29}, {"order": "the ground state's order (spins opposed in none of the Cu–Ni pairs at 2.80 Å, all of the Cu–Mn pairs at 2.85 Å, none at 2.89 Å, all at 2.91 Å and none of the Mn–Ni pairs at 4.45 Å)", "energy_meV_per_magnetic_atom": -28}, {"order": "spins opposed in none of the Cu–Ni pairs at 2.80 Å, all of the Cu–Mn pairs at 2.85 Å, all at 2.89 Å, all at 2.91 Å and none of the Mn–Ni pairs at 4.45 Å", "energy_meV_per_magnetic_atom": -28}, {"order": "Cu opposed to Ni and Mn (spins opposed in all of the Cu–Ni pairs at 2.80 Å, all of the Cu–Mn pairs at 2.85 Å, all at 2.89 Å, all at 2.91 Å and none of the Mn–Ni pairs at 4.45 Å)", "energy_meV_per_magnetic_atom": -10.9}, {"order": "Cu and Ni opposed to Mn (spins opposed in none of the Cu–Ni pairs at 2.80 Å, all of the Cu–Mn pairs at 2.85 Å, all at 2.89 Å, all at 2.91 Å and all of the Mn–Ni pairs at 4.45 Å)", "energy_meV_per_magnetic_atom": -6.0}, {"order": "parallel spins", "energy_meV_per_magnetic_atom": 0}, {"order": "Cu and Mn opposed to Ni (spins opposed in all of the Cu–Ni pairs at 2.80 Å, none of the Cu–Mn pairs at 2.85 Å, none at 2.89 Å, none at 2.91 Å and all of the Mn–Ni pairs at 4.45 Å)", "energy_meV_per_magnetic_atom": 2.3}]}, "ground_state": {"method": "r²SCAN+U", "program": "dft", "energy_above_hull_meV_per_atom": 65}, "notes_on_the_results": {"notes": ["By their coarse meshes of k-points, the list's energies can be several meV off.", "The crystal's relaxation began in space group R3 with 36 atoms in the primitive cell, and didn't keep that symmetry.", "The magnetic order is undecided, since the lowest states are too close to rank with confidence. One of them has a net moment of 3.0 μB per formula unit, and the values are for another. Spins are parallel out to 2.78 Å, and opposed in all of the Cu2–Mn1 pairs at 2.85 Å and in none of the Cu1–Mn2 pairs at 2.88 Å.", "This is the lowest state found from 60 collinear starts. The list's distances and energies, per Cu or Ni or Mn atom, are from rougher runs with fewer k-points, on the structure to which parallel spins first relaxed. With the two compared states relaxed and with the full k-points, this state lies 2.1 meV per Cu or Ni or Mn atom below parallel spins. The order that is lowest in the list ends 2.0 meV per Cu or Ni or Mn atom above this one. The gap depends on the order: in r²SCAN+U and on the same k-points, another state, with a net moment of 3.0 μB per formula unit, has a gap that is 0.07 eV narrower. The list leaves out further states, from −27 up.", "The starting structure's symmetry leaves electrons in a partly filled degenerate level, which this order's lower symmetry splits. Parallel spins weren't found with the same distortion, so the small difference between the two may hold more than a coupling of the spins.", "The list is from before parallel spins gained 68 meV per Cu or Ni or Mn atom, so its differences hold much of that gain, and aren't couplings of the spins.", "The electrons with a U may settle in several states, and this is the lowest that a search found in this cell. A run that starts from free atoms' orbitals, with high parallel spins, ends instead in a metal. That lies 4 meV per atom above the lowest state that a search of the orbitals finds, with both on a starting guess that a learned potential had relaxed and DFT hadn't.", "The crystal has moments on Cu, which has no U, and in our tests on such compounds the gap in r²SCAN+U was typically a third of HSE06's."]}}